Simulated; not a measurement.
{"step": "CH2CH* → CH2* + CH*", "face": "W(110)", "about": "Part of a network of reactions for the thermal atomic layer deposition of W on itself. The slab was cut from the crystal at rev-vdW-DF2's lattice (a = 3.172 Å), and is 6.7 Å thick, with its lowest 50% of atoms held. In rev-vdW-DF2's tests of this slab with Cl, CO and an adatom, a finer k-mesh than the energies' moved an energy of adsorption by up to 0.04 eV (2.1%), a wider cell (where the site was the same) by 0.010 eV (0.5%), and more held layers by 0.02 eV (0.8%), where the percentages are of those energies' mean size.", "method": "Plane-wave PAW DFT in our DFT code. rev-vdW-DF2 made the structures and vibrations, from starts that learned potentials proposed, and r²SCAN+rVV10, optB88-vdW and RPBE are single points on those structures. optB88-vdW is close kin to rev-vdW-DF2, so their agreement shows little, and RPBE has no dispersion, so it binds large fragments too weakly. A star marks what is adsorbed. Each fragment is alone in its cell on a clean face, where a film that grows is crowded and rough. Energies are electronic, with no zero-point energy unless they say so. The slab is W64, with its lowest 32 atoms held, in a cell of 1.14 nm² by 22.5 Å, with a dipole correction. Its k-mesh is 3×3 for structures and 3×3 for energies, which are extrapolated from a Gaussian smearing of 0.2 eV. Each energy had a search for lower electronic states. rev-vdW-DF2's also tested for a magnet, and the other methods have spin only where it found one. Wavenumbers are with the slab held still, so by the reduced mass the stretch of a bond to one of its atoms is too low, by up to about half where that atom is much the lighter. Reactants and products are each at their lowest found, and apart, from runs that aren't among those timed here. Atoms count as bonded within 1.22 times the sum of their covalent radii plus 0.1 Å, and hollows of different stacking aren't told apart.", "search": "The learned potential PET-MAD began 18 scans and 40 guesses with the bonds half made, and refined the lowest, which it also tried at 24 other places. Another learned potential climbed from 32 copies of the lowest tops. DFT tried 3 of the lowest paths, and a lower one may exist. Moves between sites and conformers are taken to be faster than the step. One calculator jumped between all these structures, which is the likely cause of any warning on its trajectory's energy.", "known_errors": ["Against 15 barriers of small molecules on Ru, Rh, Ir and NiAl, derived from measurements (three are those of functionals that match molecular beams, one of them RPBE), the mean absolute error was 0.41 eV (46% of the mean size) in rev-vdW-DF2, 0.50 (55%) in r²SCAN+rVV10, 0.35 (39%) in optB88-vdW and 0.16 (18%) in RPBE. On average rev-vdW-DF2 put the 7 from the gas 0.56 eV (77%) too low, the 5 splittings on the surface 0.29 eV (31%) too low and the 3 recombinations 0.28 eV (22%) too high. In rev-vdW-DF2, 29 differences between them of over 0.2 eV (0.87 on average) were 58% off, and 86% had the right sign. So rev-vdW-DF2 missed our pass mark (0.2 eV and 25%, with differences under 50% off and 85% right in sign). RPBE met it. Trends between faces are barely tested. No measured case had a halogen, a precursor or a large ligand, or was on Mo or a silicide.", "A random 162 steps were searched again on PET-MAD alone, about three times as hard and from another seed. In rev-vdW-DF2 its top was over 0.1 eV lower (about 14% of a typical barrier) in 24, and that much higher in 11. Only 10 of the lower ones were converged saddles that lead to the products, and those were at most 0.5 eV lower.", "As a test of the program alone, VASP made r²SCAN+rVV10 single points on the same structures for 1099 steps of smaller fragments without spin. Its barriers differed from our DFT code's by a mean 0.004 eV (0.6% of their mean size), and by at most 0.03."], "outcome": "The top is a saddle that was converged on DFT's forces, with a negative curvature along its mode. DFT relaxations from its two sides gave the structures before and after it. Those could stop at 0.05 eV/Å, so either may be a shelf and no true minimum.", "top_above_the_reactants_eV": {"rev-vdW-DF2": 0.86, "r²SCAN+rVV10": 0.86, "optB88-vdW": 0.84, "RPBE": 0.86, "range": "0.02 eV, 2% of their mean size (0.02 eV without RPBE)"}, "reaction_energy_eV": {"rev-vdW-DF2": -0.62, "r²SCAN+rVV10": -0.79, "optB88-vdW": -0.61, "RPBE": -0.64, "range": "0.18 eV, 27% of their mean size (0.18 eV without RPBE)", "signs": "agree"}, "rates": {"about": "By transition-state theory, at kT/h over the highest in free energy of the top and the two sides, with no tunnelling, diffusion or count of equivalent paths. Where two fragments meet, a constant is per site, and is to be multiplied by both coverages. The adsorbate's atoms vibrate harmonically on a rigid slab, with imaginary modes and those under 50 cm⁻¹ raised to that, which understates the entropy of what is loosely bound.", "°C": [200, 300, 400], "forward": {"rev-vdW-DF2_zero_point_change_to_the_top_eV": -0.07, "rev-vdW-DF2_prefactor_over_the_top_at_300_°C_per_s": "1.1e+13", "log10_rate_constant_per_s": {"rev-vdW-DF2": [4.6, 6.2, 7.3], "r²SCAN+rVV10": [4.6, 6.1, 7.2], "optB88-vdW": [4.8, 6.3, 7.4], "RPBE": [4.6, 6.1, 7.2], "range": [0.2, 0.2, 0.2], "range_without_RPBE": [0.2, 0.2, 0.2]}}, "backward": {"rev-vdW-DF2_zero_point_change_to_the_top_eV": 0.02, "rev-vdW-DF2_prefactor_over_the_top_at_300_°C_per_s": "5.7e+12", "log10_rate_constant_per_s": {"rev-vdW-DF2": [-3.2, -0.4, 1.6], "r²SCAN+rVV10": [-5.0, -1.9, 0.3], "optB88-vdW": [-2.9, -0.2, 1.8], "RPBE": [-3.4, -0.6, 1.4], "range": [2.1, 1.7, 1.5], "range_without_RPBE": [2.1, 1.7, 1.5]}}}, "in_rev-vdW-DF2": {"apart": {"CH2CH*": "C to 3 W; C to 2 W; H to 1 W", "CH2*": "C to 3 W; H to 1 W", "CH*": "C to 4 W"}, "along_the_path": {"before": {"eV_against_the_top_on_the_structures_mesh": -0.86, "parting_C1–C3_Å": 1.49, "bonded": "C to 3 W; C to 2 W; H to 1 W"}, "top": {"eV_against_the_top_on_the_structures_mesh": 0.0, "parting_C1–C3_Å": 2.12, "bonded": "C to 3 W; C to 2 W; H to 1 W"}, "after": {"eV_against_the_top_on_the_structures_mesh": -1.5, "parting_C1–C3_Å": 3.32, "bonded": "C to 4 W; C to 3 W; H to 1 W"}}, "at_the_top": {"bonds_to_the_slab_Å": {"C1–W(s)": [2.12, 2.14, 2.32], "C3–W(s)": [2.07, 2.3], "H5–W(s)": [2.01]}, "own_bonds_Å": {"C1–H2": 1.1, "C3–H4": 1.1, "C3–H5": 1.16}, "bader_charge_e": -1.33, "bader_charges_e": {"C1": -0.9, "H2": 0.07, "C3": -0.59, "H4": 0.09, "H5": -0.01}, "work_function_eV": {"clean": 5.02, "with_it": 4.65}, "d_band_centre_of_the_bonded_atoms_when_clean_eV": 0.0, "largest_move_of_a_slab_atom_Å": 0.1, "wavenumbers_cm-1": "429i 204 283 381 521 552 574 607 616 786 860 1473 2399 2992 3004", "structure_Å": "C1 0.00 0.00 1.44; H2 -0.13 0.03 2.53; C3 2.10 -0.04 1.70; H4 2.31 0.44 2.67; H5 2.16 -1.16 1.97; W(s) -1.21 1.10 0.07; W(s) -0.32 -1.56 0.05; W(s) 1.51 1.08 0.06; W(s) 2.50 -1.57 0.04"}}, "run_times": ["a search for a fragment's poses with the learned potential PET-MAD (69 atoms): 95 s on 16 vCPUs (Intel Xeon).", "a search for a step's saddles with the learned potential PET-MAD (69 atoms): 231 s on 16 vCPUs (AMD EPYC).", "rev-vdW-DF2 search for a saddle and its ends in our DFT code, with the learned potential PET-MAD choosing the steps, 2 runs (69 atoms): 1,060 to 1,818 s each on 16 vCPUs (AMD EPYC, Intel Xeon).", "rev-vdW-DF2 relaxation of a slab in our DFT code (64 atoms): 78 s on 16 vCPUs (Intel Xeon).", "rev-vdW-DF2 single point on a slab in our DFT code, with a search for lower electronic states, 3 runs (64 to 69 atoms): 35 to 337 s each on 16 vCPUs (AMD EPYC).", "r²SCAN+rVV10 single point on a slab in our DFT code, with a search for lower electronic states, 2 runs (64 to 69 atoms): 193 to 196 s each on 16 vCPUs (AMD EPYC, Intel Xeon).", "optB88-vdW single point on a slab in our DFT code, with a search for lower electronic states, 2 runs (64 to 69 atoms): 60 to 75 s each on 16 vCPUs (AMD EPYC).", "RPBE single point on a slab in our DFT code, with a search for lower electronic states, 2 runs (64 to 69 atoms): 36 to 49 s each on 16 vCPUs (AMD EPYC, Intel Xeon).", "searches for saddles and their ends with a learned potential, and not DFT (69 atoms): 6 s on one shared H100.", "rev-vdW-DF2 force constants of an adsorbate by finite differences in our DFT code (69 atoms): 2,406 s on 16 vCPUs (Intel Xeon)."]}